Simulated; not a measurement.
{"property": "adsorption energy", "adsorbate": "Fe(acac)3", "adsorbate_name": "tris(acetylacetonato)iron", "adsorbate_formula": "C15H21FeO6", "surface": "bare Cu(111)", "series": ["Adsorption of compounds of Fe on bare Cu(111), changing the ligands", "Adsorption of the compounds M(acac)3 on bare Cu(111), changing the central atom M", "Adsorption of Fe(acac)3 on the metals, nitrides and oxides that meet in selective deposition, changing the surface"], "definition": "The energy of the slab with one adsorbate, less those of the relaxed clean slab and the free adsorbate, so that a negative one means binding. It has no zero-point, thermal or spin–orbit term.", "method": "Plane-wave PAW DFT, with a dipole correction and Gaussian smearing of 0.2 eV, extrapolated to none. r²SCAN+rVV10 relaxed the slabs at a cutoff of 570 eV with a shifted 2×2 mesh, and their energies are single points with a shifted 3×3 mesh. rev-vdW-DF2 and vdW-DF2 each relaxed the lowest structure and its references again, with no search of its own (so a looser form may be lower in it) and with the slab scaled to its own lattice, at 510 eV (570 for vdW-DF2). The free adsorbate is in a box, at Γ with 0.01 eV of smearing, relaxed from a conformer that the learned potential OrbMol chose. The DFT code's cutoffs are the middle of a smooth edge, and its single points have its search for lower electronic states. Its runs with the adsorbate are spin-polarised, with a free moment.", "slab": "The slab was cut from the bulk crystal, with 4 atomic layers. The lowest 2 are held at the bulk's places. Its pattern was then repeated in a wider cell. Its cell has 108 Cu, and one adsorbate on one side, which is 0.67 per nm².", "search": "The learned potential PET-MAD with D3 and another learned potential proposed poses from 240 starts and 64 further moves. DFT took a few steps in 10 trials, and went on to relax 2. The search was for the whole molecule, and didn't look for its reactions, whose products may lie much lower. Starts were put in contact, so a barrier may lie between the gas and a structure here.", "known_errors": "Against 16 measured energies of NH₃ and small organic molecules on Cu, Ag, Au and Pt, r²SCAN+rVV10 failed our check. It missed them by 0.22 eV on average (31% of their mean), always binding too strongly, and changes between like cases by 0.22 eV (42%). The other methods' errors in the energies were 11% in rev-vdW-DF2, 34% in vdW-DF2 and 55% in RPBE (4 cases). None of those adsorbates had Fe. Against the RPA on its own structures, on Cu, Ru, Mo and TiN, r²SCAN+rVV10 bound molecules more strongly by 0.42 eV on average (44%, in 38 cases), and atoms and radicals by 0.45 eV (12%, in 17). rev-vdW-DF2 did so by 21% and 13%. In 70 random cases, two searches that were at least as thorough as this one differed by over 0.05 eV in five (by up to 1.2 eV, or about 50%), and in a sixth only one of them found a minimum with the molecule whole. So a lower structure is missed in a few per cent or more. In 25 cases, 1.3 to 2 times the area moved the energy by 0.02 eV on average (1%), and 0.19 at most. On ten metallic faces two more held layers moved CO's and O's energies by 0.06 eV on average (2%), and by 0.13 at most.", "doubts": ["Some of these results are doubtful; see the notes after them."], "adsorption_energy_eV": {"r²SCAN+rVV10": -2.06, "rev-vdW-DF2": -1.65, "vdW-DF2": -1.2}, "agreement": "The 3 functionals agree on the sign. They span 0.86 eV, or 42% of r²SCAN+rVV10's value.", "in_r²SCAN+rVV10": {"geometry": {"about": "A bond here is a distance within 0.4 Å of the sum of two covalent radii, or 0.3 Å with H.", "binding": "Its Fe is bonded to 1 Cu of the surface; 4 of its O are each bonded to 1 Cu of the surface; 1 of its C is bonded to 1 Cu of the surface. Within the adsorbate 1 Fe–O bond opened.", "bonds_to_the_surface": {"adsorbate Fe (which had bonds to 6 O) to surface Cu": {"ang": [2.6], "bond_index_ICOBI": [0.17]}, "adsorbate O (which had bonds to 1 C and 1 Fe) to surface Cu": {"ang": [2.04, 2.07, 2.15, 2.36], "bond_index_ICOBI": [0.15, 0.12, 0.11, 0.07]}, "adsorbate C (which had bonds to 2 C and 1 H) to surface Cu": {"ang": [2.39], "bond_index_ICOBI": [0.1]}}, "height_of_its_lowest_O_over_the_outermost_Cu_ang": 2.04, "its_most_changed_bonds_free_and_adsorbed_ang": {"Fe–O": [[2.008, 4.224], [1.989, 2.051], [2.016, 2.058], [1.992, 2.018]], "C–C": [[1.4, 1.434], [1.399, 1.41], [1.401, 1.411], [1.501, 1.491]], "C–O": [[1.268, 1.293], [1.27, 1.291], [1.268, 1.283], [1.269, 1.26]]}, "largest_move_in_the_slab_but_for_H_ang": {"Cu": 0.17}, "shortest_distance_to_its_periodic_images_ang": 2.63}, "parts_of_the_energy_eV": {"straining_the_slab": 0.23, "straining_the_adsorbate": 1.92, "between_its_periodic_images_without_the_slab": -0.07, "joining_the_two_in_those_shapes": -4.14}, "rVV10's_term_within_the_whole_eV": -1.51, "bader_charges_e": {"net_on_the_adsorbate's_atoms": -0.72, "at_its_closest_bonds_before_and_after": {"adsorbate Fe (which had bonds to 6 O)": [1.93, 1.53], "adsorbate C (which had bonds to 2 C and 1 H)": [-0.06, -0.14], "adsorbate O (which had bonds to 1 C and 1 Fe)": [-1.21, -1.21], "surface Cu": [-0.03, -0.11]}}, "dipole_of_the_free_adsorbate_debye": 1.14, "work_function_clean_and_covered_eV": [4.94, 3.51], "d_band_centre_of_the_clean_site_from_the_fermi_level_eV": {"Cu": -2.6}, "moments_muB": {"free_adsorbate": 5.0, "clean_slab": 0.0, "slab_with_the_adsorbate": 3.95, "of_which_on_the_adsorbate_by_hirshfeld": 3.96}, "other_relaxed_structures": [{"binding": "Its Fe is bonded to 1 Cu of the surface; 2 of its O are each bonded to 2 Cu of the surface; 1 of its O is bonded to 1 Cu of the surface. Within the adsorbate 1 Fe–O bond opened.", "closest_bonds": ["adsorbate Fe (which had bonds to 6 O) to surface Cu, 2.51 Å", "adsorbate O (which had bonds to 1 C and 1 Fe) to surface Cu, 2.09 Å"], "energy_from_the_same_zero_eV": -2.05}], "structure": {"about": "In Å, from the slab's nearest atom, with z along the outward normal.", "cell_ang": [[13.081, 0.0, 0.0], [-6.541, 11.329, 0.0], [0.0, 0.0, 30.0]], "adsorbate": ["Fe -1.42 -3.41 2.32", "C 2.17 1.38 3.14", "C 1.51 0.23 2.42", "O 0.35 0.41 1.97", "C 2.21 -1.02 2.40", "C 1.55 -2.27 2.42", "C 2.22 -3.46 3.01", "O 0.34 -2.39 2.01", "H 1.86 2.33 2.69", "H 3.26 1.30 3.13", "H 1.83 1.37 4.18", "H 3.22 -1.01 2.79", "H 2.07 -4.34 2.38", "H 1.73 -3.68 3.96", "H 3.29 -3.30 3.18", "C -4.61 -6.00 3.53", "C -3.23 -5.58 3.13", "O -3.11 -4.39 2.69", "C -2.16 -6.49 3.24", "C -0.84 -6.24 2.90", "C 0.23 -7.25 3.19", "O -0.42 -5.15 2.34", "H -5.15 -6.29 2.62", "H -4.60 -6.85 4.21", "H -5.14 -5.16 3.97", "H -2.38 -7.46 3.67", "H -0.18 -8.20 3.53", "H 0.89 -6.84 3.96", "H 0.84 -7.41 2.29", "C -2.81 0.69 2.88", "C -2.27 -0.67 3.20", "O -2.22 -1.52 2.23", "C -1.86 -0.93 4.51", "C -1.33 -2.13 4.99", "C -0.93 -2.22 6.44", "O -1.14 -3.17 4.30", "H -2.93 1.31 3.77", "H -3.77 0.59 2.37", "H -2.12 1.19 2.19", "H -1.97 -0.12 5.22", "H -1.17 -1.32 7.00", "H -1.43 -3.08 6.90", "H 0.14 -2.41 6.51"], "nearest_atoms_of_the_slab": ["Cu 0.00 0.00 0.00", "Cu 0.02 -2.58 -0.02", "Cu -2.22 -1.30 0.09", "Cu -2.19 1.25 -0.12", "Cu 0.00 -5.11 0.02", "Cu 2.30 -1.29 0.02", "Cu 0.02 -7.62 -0.11", "Cu 2.25 -3.86 -0.13", "Cu -2.20 -3.84 -0.12", "Cu -4.38 -0.03 -0.10", "Cu 2.24 1.26 -0.13", "Cu 2.20 -6.35 -0.09", "Cu 0.01 2.52 -0.09", "Cu -6.52 -6.33 -0.07", "Cu -4.36 -5.08 -0.09", "Cu 2.19 -8.85 -0.10", "Cu -4.35 -7.59 -0.09", "Cu -2.19 -6.37 -0.10", "Cu 4.42 -0.03 -0.08", "Cu -4.38 -2.57 -0.09", "Cu -2.17 3.74 -0.08", "Cu 4.39 -5.09 -0.08", "Cu 4.42 -2.58 -0.09", "Cu 4.39 2.48 -0.08", "Cu 0.02 -10.11 -0.08", "Cu -6.52 -3.83 -0.07"]}}, "as_the_other_functionals_relaxed_it": {"rev-vdW-DF2": {"lattice_longer_by_percent": 1.3, "binding": "Its Fe is bonded to 1 Cu of the surface; 3 of its O are each bonded to 1 Cu of the surface. Within the adsorbate 1 Fe–O bond opened.", "bond_from_its_Fe_to_Cu_ang": 2.6}, "vdW-DF2": {"lattice_longer_by_percent": 5.4, "binding": "2 of its O are each bonded to 1 Cu of the surface. Within the adsorbate 1 Fe–O bond opened.", "bond_from_its_O_to_Cu_ang": 2.08}}, "orbital_levels_from_the_vacuum_eV": {"about": "An empty level within 1.2 eV of the vacuum is left out.", "r²SCAN+rVV10": {"free_adsorbate": {"highest_filled": -5.14, "lowest_empty": -3.39}}}, "notes_on_the_results": {"doubts": ["It counts as whole, but has 1 Fe–O bond stretched by over 18%, and so has gone part of the way to a reaction."]}, "runs_below": "They are those on the slab with its adsorbate, and any that ran out of memory. The references' had like inputs, and are left out with their warnings. The first steps were stopped after six on purpose, which the DFT code can call a failure.", "run_times": ["relaxations with a learned potential, and not DFT (151 atoms): 93 s on one shared H100.", "search for poses with the learned potential PET-MAD-S 1.6.0 and D3 (151 atoms): 3,310 s on 16 vCPUs (AMD EPYC).", "r²SCAN+rVV10 first steps from several poses in the DFT code, 3 runs (151 atoms): 2,144 to 4,106 s each on 16 vCPUs (AMD EPYC).", "r²SCAN+rVV10 relaxation, 2 runs (151 atoms): 585 to 2,217 s each on 16 vCPUs (AMD EPYC).", "r²SCAN+rVV10 single point, 3 runs (151 atoms): 1,288 to 2,992 s each on 32 vCPUs (AMD EPYC, Intel Xeon).", "rev-vdW-DF2 relaxation (151 atoms): 2,162 s on 16 vCPUs (Intel Xeon).", "rev-vdW-DF2 single point (151 atoms): 672 s on 32 vCPUs (AMD EPYC).", "vdW-DF2 relaxation (151 atoms): 4,043 s on 16 vCPUs (Intel Xeon).", "vdW-DF2 single point (151 atoms): 2,272 s on 60 vCPUs (Intel Xeon)."]}